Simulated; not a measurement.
{"formula": "SrS3", "space_group": "Aea2", "property": "point defect", "of": {"defect": "F on S's site", "site": ["S", "8b", 0.1394, 0.1673, 0.6405]}, "method": {"name": "HSE06 supercell at one k-point, with the atoms held where r²SCAN+rVV10 left them after a search in PBEsol, and corrected for its size", "program": "VASP 6.6.1, with our DFT code for the band gap and the permittivities, and pydefect 0.10.1 for the correction", "known_error": "Twenty donors' levels were 0.13 eV from measured ones on average, but the eight deeper than 0.1 eV were 0.3 off and the worst 1.2; it binds localised holes less deeply than our study in r²SCAN, by up to 2 eV in the widest gaps."}, "notes": ["Only the nearest neighbours are listed, so longer bonds may be left out.", "A shallow level's depth isn't the hybrid's own, since the model takes its mass and permittivity from the study in r²SCAN.", "The remaining notes are on the crystal's structure and ground state.", "A real form can lie above another if it is made at high pressure or temperature. DFT can also misrank two forms, as r²SCAN puts rutile above anatase, and hcp Co above bcc.", "The gap in r²SCAN+rVV10 is typically 20 to 30% too narrow, by our tests."], "caution": "Some of these results are doubtful; see the notes after them.", "values": {"host_band_gap_eV": 2.02, "stable_charges": [0, -1], "further_charges_may_be_stable": true, "transition_levels": [{"charges": "0/-1", "above_valence_band_eV": 0.09, "below_conduction_band_eV": 1.93, "kind": "shallow acceptor"}]}, "structure": {"cell": {"a": 6.825, "b": 8.121, "c": 7.088}, "sites": [["Sr", "4a", 0, 0, 0], ["S", "4a", 0, 0, 0.4635], ["S", "8b", 0.1394, 0.1673, 0.6405]], "relaxed_in": "r²SCAN+rVV10", "starting_structure": "a calculated one from the Materials Project"}, "ground_state": {"method": "r²SCAN+rVV10", "program": "our DFT code", "energy_above_hull_meV_per_atom": 22, "magnetic_order": "none"}, "notes_on_the_results": {"notes": ["Charges from +1 to −1 were calculated, in a supercell of 48 atoms whose images lie 10.6 Å apart. There, at one mean-value k-point, away from Γ, VASP relaxed ten defect structures with PBEsol, and then, with r²SCAN+rVV10, the best at each charge that the defect held. A relaxation stops, often at its first step in the second functional, once it is predicted to gain under 4 meV more in the first or 8 meV in the second, and that gain is counted. One that runs out of steps may have up to 50 meV left. The size correction (after Kumagai and Oba) uses a static permittivity of 8.0 to 15.8 by axis. Of two sites it is on the one that is lowest at a charge of +1, by 1.21 eV in PBEsol. Its other charges were started only there, and on another site its levels may differ.", "VASP then ran HSE06 on two of the defect's structures and on the perfect cell, with the atoms held. Those are the states that were stable in r²SCAN or might become so, and the hybrid hasn't tested any other charge. The valence-band top is the perfect cell's highest level, moved by r²SCAN's step from its k-point to the true top, and the gap of 2.0 eV is HSE06's by our DFT code.", "As the Fermi level rises through the gap, the defect's charge goes from 0 to −1. (0/−1) is shallow: no deeper state of its hole was found, and a hydrogen-like model with a calculated band mass of 0.72 free-electron masses binds it by roughly 0.093 eV. No positive state was found to be stable in the gap (but no starting structure put a second hole into the first one's distortion).", "Counting from the valence-band top, the study from r²SCAN+rVV10's energies, in the same gap, has (0/−1) at 0.21 eV. That study's energy at a charge of 0 isn't plain r²SCAN's, whose self-interaction tends to spread a carrier. The trapped hole's energy is taken from its orbital, as calculated in the same structure without that carrier.", "At a charge of −1, it has 3 Sr at 2.46 to 2.55 Å and 1 S at 2.99 Å, where S had 1 S at 2.08 Å, and lies 0.8 Å off the site, and one Sr atom has moved 0.9 Å towards the defect's site.", "In HSE06 some of the charge is in a band at a charge of 0, so that state is left out.", "These further numbers aren't settled. A state at a charge of 0 isn't counted, since some of the charge is in a band. If it is counted, then by HSE06's own states, at 0 and −1, (0/−1) lies 0.03 eV above the valence-band top. The energy of so spread a hole depends on the cell. At its one k-point, the perfect crystal's highest filled level lies 0.29 eV below the valence-band top, and the hole gains up to 0.11 eV by exchange with itself.", "The remaining notes are on the crystal's structure and ground state.", "Another structure of this formula, one built by analogy with a form of BaS₃, in space group P-42_1m, lies 10 meV per atom below the crystal."]}, "run_times": {"this_property": ["Our DFT code, r²SCAN single point, 2 runs (8 atoms): 5 s (60 k-points) and 8 s (192 k-points) on 4 vCPUs.", "Our DFT code, r²SCAN single point with band energies (8 atoms, 60 k-points, bands at 79 k-points): 7 s on 16 vCPUs (Intel Xeon).", "Our DFT code, r²SCAN single point with band energies (8 atoms, 60 k-points, bands at 15 k-points): 7 s on 4 vCPUs (AMD EPYC 9R45).", "Our DFT code, HSE06 single point with band energies (8 atoms, 108 k-points, bands at 2 k-points): 58 s on 16 vCPUs (AMD EPYC).", "Our DFT code, r²SCAN single point with band energies (8 atoms, 108 k-points, bands at 4 k-points): 9 s on 4 vCPUs (AMD EPYC).", "Our DFT code, r²SCAN DFPT Γ-point phonons, permittivity and Born charges with their ground state (8 atoms, 128 k-points, further k-points of its own for the field's response): 31 s on 16 vCPUs (AMD EPYC).", "Our DFT code, r²SCAN DFPT Γ-point phonons with their ground state (8 atoms, 500 k-points): 40 s on 16 vCPUs (AMD EPYC).", "pydefect, finite-size charge corrections, 19 runs: 2 to 3 s each on 4 vCPUs, summing to 52 s.", "Its runs, timed or not, include those on the perfect crystal, and the semilocal search for the defect's structures."]}}